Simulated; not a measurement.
{"material": "HfO2 with Al on 6.25% of the cation sites, Gd on 6.25% of the cation sites and compensating vacancies on 3.12% of the O sites, stress-free", "series": ["HfO2 with 2 X on cation sites, 2 Gd on cation sites and 2 anion vacancies, in a cell of 32 formula units, stress-free: the element X changes", "HfO2 with 2 Al on cation sites, 2 X on cation sites and 2 anion vacancies, in a cell of 32 formula units, stress-free: the element X changes", "Fluorite oxides with 2 Al on cation sites, 2 Gd on cation sites and 2 anion vacancies, in a cell of 32 formula units, stress-free: the host changes", "HfO2 with n Al on cation sites, n Gd on cation sites and n anion vacancies, in a cell of 32 formula units, stress-free: the number n changes"], "method": "Plane-wave PAW DFT in our DFT code, with static nuclei, in a neutral periodic cell of 32 formula units, Hf28Al2Gd2O62. Structures were searched with the learned potential PET-MAD, which also proposed the steps, and relaxed on r²SCAN+rVV10's forces at the k-point (¼, ¼, ¼). Values in r²SCAN, PBEsol and LDA are each relaxed again in that functional, on its own lattice, and HSE06's are single points on the r²SCAN+rVV10 structures. Energies, gaps and charges are taken on four k-points that include Γ, after a search for lower electronic states, which also tries spin in the main method, and in the others if the gap is narrow. A gap is between the last filled and the first empty level there, a defect's included. The smooth cutoff is centred at 570 eV, or 510 eV in HSE06. The cell's edges are free and its angles held, but for the monoclinic phase's own. The polar phase's long axis is a, its polar and spacer layers alternate along b, and its polar axis is c. Space groups are those of the pure oxides. Each phase was tested for a plateau by relaxing its atoms further, towards 0.001 eV/Å, and then its cell if they moved, and any fall of over 0.5 meV per formula unit was kept. The cations are in one fixed quasi-random arrangement. The 4f shell of Gd is held in the core. Coordinations are Hoppe's effective ones, with their weighted bond lengths. PET-MAD tried each compensating vacancy or guest anion on each site in turn, separately in each stress-free phase. With several such vacancies that reaches only a few of their arrangements, so a phase's lowest one may lie several to tens of meV per formula unit under the one that is given. The search for the tetragonal phase leans against forms in which Hf and Zr lose their eighth bond, and of two searches for a sevenfold phase, one that keeps it whole is preferred to one that half collapses. Two cells' levels are lined up by the mean electrostatic potential at their O atoms. There is no vibrational, surface or interface energy.", "known_errors": ["The checks against measurements give mean differences, for r²SCAN+rVV10 unless another method is named. Our marks were set beforehand. A value's is in brackets, and changes between compositions or stresses have to be within 50% of their size, with 80% going the right way.", "The polar phase's lattice constants, against measured ones of HfO2 with Ce, Y or Zr and of ZrO2: 0.6% off on 16 values (mark 1%). This met our marks.", "The HSE06 gap, against a film of Hf0.5Zr0.5O2: 6% too high on 1 value (mark 10%). This met our marks.", "The tetragonal phase's energy over the monoclinic's at 0 K, against the heats of that change in hot HfO2 and ZrO2: 28% too high on 2 values (mark 30%); the change is 98% off. This missed our marks.", "Whether the dopants with which one lab found a high remanent polarisation (Y, La, Sr, Ba, Nd, Sm and Er) favour polar over monoclinic HfO2, at 6.25%, more than those with a low one (Al, Ga, In, Mg, Co and Ni): 42 of 42 pairs go the right way. This met our marks. The order within either group wasn't tested.", "Which way HfO2's phases move with more Y, Sr, Ba, Mg or Ce, against experiment: 5 of 6 go the right way. This met our marks. The wrong one is Mg's.", "Other dopants weren't checked, nor the effects of vacancies or strain.", "VASP's r²SCAN+rVV10 differs by 6% on 23 energies (of 36 meV per formula unit on average).", "In undoped crystals, on 33 energies (of 47 meV per formula unit on average), the differences from the RPA are 6% for r²SCAN+rVV10, 33% for r²SCAN, 13% for PBEsol, 35% for LDA and 50% for HSE06.", "A doped cell's stress-free phases are searched twice, the second time harder. So a lower form may remain.", "Another quasi-random arrangement of the dopants changed 84 energies between phases by 24% on average, and 28 meV per formula unit at most."], "doubts": ["Some of these results are doubtful; see the notes after them."], "energy_over_the_polar_phase_meV_per_formula_unit": {"monoclinic (P2₁/c)": {"r²SCAN+rVV10": -26.8, "r²SCAN": -44.4, "PBEsol": -41.0, "HSE06": -52.2, "methods_agree_on_the_sign": "yes among these, but the polar phase isn't kept in LDA"}, "antipolar orthorhombic (Pbca)": {"r²SCAN+rVV10": -13.0, "r²SCAN": -8.9, "PBEsol": -10.5, "HSE06": -3.6, "methods_agree_on_the_sign": "yes among these, but the polar phase isn't kept in LDA"}, "tetragonal (P4₂/nmc)": {"r²SCAN+rVV10": -43.3, "r²SCAN": -42.5, "PBEsol": -40.9, "HSE06": -45.9, "methods_agree_on_the_sign": "yes among these, but the polar phase isn't kept in LDA"}}, "lowest_of_these": {"r²SCAN+rVV10": "tetragonal", "r²SCAN": "monoclinic or tetragonal (within 2 meV)", "PBEsol": "monoclinic or tetragonal (within 2 meV)", "HSE06": "monoclinic"}, "r²SCAN+rVV10_over_the_polar_phase_in_two_other_quasi_random_arrangements_searched_once_meV_per_formula_unit": [{"monoclinic": -31.3, "antipolar": -25.7, "tetragonal": -14.6, "Pbcn": 74.9}, {"monoclinic": -28.0, "antipolar": 0.9, "tetragonal": -29.6}], "changes": {"from": "HfO2, stress-free", "the monoclinic (P2₁/c) phase's energy over the polar phase's, in meV per formula unit": {"r²SCAN+rVV10": 17.4, "r²SCAN": 17.3, "PBEsol": 19.8, "HSE06": 17.1, "methods_agree_on_the_sign": "yes among these, but the polar phase isn't kept in LDA"}, "the antipolar orthorhombic (Pbca) phase's energy over the polar phase's, in meV per formula unit": {"r²SCAN+rVV10": 6.8, "r²SCAN": 7.1, "PBEsol": 6.2, "HSE06": 9.8, "methods_agree_on_the_sign": "yes among these, but the polar phase isn't kept in LDA"}, "the tetragonal (P4₂/nmc) phase's energy over the polar phase's, in meV per formula unit": {"r²SCAN+rVV10": -124.6, "r²SCAN": -125.2, "PBEsol": -116.2, "HSE06": -123.1, "methods_agree_on_the_sign": "yes among these, but the polar phase isn't kept in LDA"}, "the polar phase's gap, in eV": {"r²SCAN+rVV10": -0.33, "r²SCAN": -0.29, "PBEsol": -0.26, "HSE06": -0.35, "methods_agree_on_the_sign": "yes among these, but the polar phase isn't kept in LDA"}, "the polar phase's last filled and first empty levels, in eV": {"HSE06": [0.06, -0.3]}}, "phases": {"polar orthorhombic (Pca2₁)": {"search": "PET-MAD relaxed 275 starts, of which 228 kept this phase, and r²SCAN+rVV10 refined 18.", "r²SCAN+rVV10": {"a_b_c_A": [5.196, 5.057, 5.057], "volume_per_cation_site_A3": 33.22, "by_element": {"Al": {"coordination": 4.6, "bond_A": 1.863, "bader_charge_e": 2.59}, "Hf": {"coordination": 6.5, "bond_A": 2.123, "bader_charge_e": 2.72}, "Gd": {"coordination": 7.0, "bond_A": 2.334, "bader_charge_e": 2.22}, "O": {"coordination": 3.2, "bond_A": 2.111, "bader_charge_e": -1.39}}, "mean_anion_shifts_from_fluorite_A": {"tetragonal_along_a": 0.295, "polar_along_c": 0.148, "antipolar_along_c": 0.184}, "rms_shift_from_the_pure_phase_A": 0.35}, "r²SCAN": {"a_b_c_A": [5.222, 5.067, 5.07]}, "PBEsol": {"a_b_c_A": [5.194, 5.055, 5.055]}, "gap_eV": {"r²SCAN+rVV10": 4.65, "r²SCAN": 4.69, "PBEsol": 4.12, "HSE06": 5.79}, "lowest_sites_found": [{"what": "anion vacancy", "bonded_sites": ["Al", "Hf", "Hf"], "nearest_dopant_A": 2.1, "nearest_vacancy_A": 5.7}, {"what": "anion vacancy", "bonded_sites": ["Hf", "Hf", "Hf"], "nearest_dopant_A": 3.4, "nearest_vacancy_A": 5.7}]}, "monoclinic (P2₁/c)": {"search": "PET-MAD relaxed 171 starts, of which 171 kept this phase, and r²SCAN+rVV10 refined 13.", "r²SCAN+rVV10": {"a_b_c_A": [5.329, 5.143, 5.103], "angles_deg": [90.0, 90.0, 99.3], "volume_per_cation_site_A3": 34.5, "by_element": {"Al": {"coordination": 5.1, "bond_A": 1.915, "bader_charge_e": 2.59}, "Hf": {"coordination": 6.4, "bond_A": 2.111, "bader_charge_e": 2.71}, "Gd": {"coordination": 6.5, "bond_A": 2.311, "bader_charge_e": 2.21}, "O": {"coordination": 3.2, "bond_A": 2.104, "bader_charge_e": -1.38}}}, "r²SCAN": {"a_b_c_A": [5.344, 5.158, 5.121], "angles_deg": [90.0, 90.0, 99.4]}, "PBEsol": {"a_b_c_A": [5.32, 5.14, 5.124], "angles_deg": [90.0, 90.0, 99.7]}, "LDA": {"a_b_c_A": [5.271, 5.094, 5.084], "angles_deg": [90.0, 90.0, 99.7]}, "gap_eV": {"r²SCAN+rVV10": 4.27, "r²SCAN": 4.33, "PBEsol": 3.78, "LDA": 3.71, "HSE06": 5.39}, "last_filled_and_first_empty_levels'_shifts_from_the_polar_phase_eV": {"HSE06": [-0.01, -0.41]}, "lowest_sites_found": [{"what": "anion vacancy", "bonded_sites": ["Al", "Hf", "Hf"], "nearest_dopant_A": 2.1, "nearest_vacancy_A": 4.7}, {"what": "anion vacancy", "bonded_sites": ["Hf", "Hf", "Hf"], "nearest_dopant_A": 3.6, "nearest_vacancy_A": 4.7}]}, "antipolar orthorhombic (Pbca)": {"search": "PET-MAD relaxed 171 starts, of which 171 kept this phase, and r²SCAN+rVV10 refined 18.", "r²SCAN+rVV10": {"a_b_c_A": [5.202, 5.018, 5.054], "volume_per_cation_site_A3": 32.99, "by_element": {"Al": {"coordination": 5.4, "bond_A": 1.93, "bader_charge_e": 2.6}, "Hf": {"coordination": 6.6, "bond_A": 2.122, "bader_charge_e": 2.72}, "Gd": {"coordination": 6.3, "bond_A": 2.3, "bader_charge_e": 2.21}, "O": {"coordination": 3.3, "bond_A": 2.111, "bader_charge_e": -1.38}}}, "r²SCAN": {"a_b_c_A": [5.214, 5.033, 5.069]}, "PBEsol": {"a_b_c_A": [5.196, 5.019, 5.055]}, "LDA": {"a_b_c_A": [5.15, 4.977, 5.011]}, "gap_eV": {"r²SCAN+rVV10": 4.61, "r²SCAN": 4.64, "PBEsol": 4.11, "LDA": 4.09, "HSE06": 5.74}, "last_filled_and_first_empty_levels'_shifts_from_the_polar_phase_eV": {"HSE06": [-0.09, -0.13]}, "lowest_sites_found": [{"what": "anion vacancy", "bonded_sites": ["Al", "Hf", "Hf"], "nearest_dopant_A": 2.1, "nearest_vacancy_A": 4.8}, {"what": "anion vacancy", "bonded_sites": ["Al", "Gd", "Hf", "Hf"], "nearest_dopant_A": 2.2, "nearest_vacancy_A": 4.8}]}, "tetragonal (P4₂/nmc)": {"search": "PET-MAD relaxed 171 starts, of which 171 kept this phase, and r²SCAN+rVV10 refined 14.", "r²SCAN+rVV10": {"a_b_c_A": [5.141, 5.083, 5.08], "volume_per_cation_site_A3": 33.19, "by_element": {"Al": {"coordination": 4.3, "bond_A": 1.833, "bader_charge_e": 2.58}, "Hf": {"coordination": 6.6, "bond_A": 2.129, "bader_charge_e": 2.73}, "Gd": {"coordination": 6.9, "bond_A": 2.347, "bader_charge_e": 2.22}, "O": {"coordination": 3.3, "bond_A": 2.113, "bader_charge_e": -1.39}}, "rms_shift_from_the_pure_phase_A": 0.42, "share_of_Hf_and_Zr_with_eight_bonds_of_those_that_vacancies_allow": 0.33}, "r²SCAN": {"a_b_c_A": [5.156, 5.096, 5.093]}, "PBEsol": {"a_b_c_A": [5.136, 5.081, 5.079]}, "LDA": {"a_b_c_A": [5.089, 5.038, 5.034]}, "gap_eV": {"r²SCAN+rVV10": 4.75, "r²SCAN": 4.76, "PBEsol": 4.22, "LDA": 4.21, "HSE06": 5.92}, "last_filled_and_first_empty_levels'_shifts_from_the_polar_phase_eV": {"HSE06": [-0.02, 0.11]}, "lowest_sites_found": [{"what": "anion vacancy", "bonded_sites": ["Hf", "Hf", "Hf", "Hf"], "nearest_dopant_A": 4.0, "nearest_vacancy_A": 5.3}, {"what": "anion vacancy", "bonded_sites": ["Al", "Hf", "Hf", "Hf"], "nearest_dopant_A": 2.1, "nearest_vacancy_A": 5.3}]}, "non-polar orthorhombic (Pbcn)": {"search": "PET-MAD relaxed 203 starts, of which 184 kept this phase, and r²SCAN+rVV10 refined 12.", "not_found": "In r²SCAN+rVV10 it relaxed to a structure nearer to the tetragonal phase. It ended 0.35 Å rms from the pure tetragonal phase, with 2 atoms over 0.7 Å from its sites, and 19% of the way to the antipolar phase. That end lies at -4.3 meV per formula unit from the polar phase."}}, "r²SCAN+rVV10_structure_of_the_polar_phase": {"cell_A": [[10.392, 0.0, 0.0], [0.0, 10.114, 0.0], [0.0, 0.0, 10.113]], "fractional_positions": {"Al": "0.0014 0.9998 0.0076; 0.5452 0.4810 0.4973", "Hf": "0.0191 0.0136 0.4887; 0.9866 0.2395 0.2352; 0.9836 0.2301 0.7588; 0.0193 0.5079 0.0047; 0.0016 0.4961 0.5134; 0.9858 0.7451 0.2490; 0.9831 0.7425 0.7525; 0.2326 0.0097 0.2325; 0.2470 0.0134 0.7399; 0.2643 0.2605 0.0168; 0.2720 0.2482 0.5005; 0.2341 0.5082 0.7434; 0.2691 0.7269 0.0094; 0.2308 0.7527 0.5135; 0.4874 0.9967 0.9921; 0.5121 0.0170 0.5088; 0.4936 0.2440 0.2508; 0.4851 0.2562 0.7604; 0.5230 0.5103 0.9937; 0.5026 0.7442 0.2460; 0.7319 0.0014 0.2370; 0.7305 0.0061 0.7505; 0.7588 0.2444 0.0029; 0.7727 0.2335 0.4939; 0.7329 0.5048 0.2529; 0.7352 0.5049 0.7382; 0.7653 0.7462 0.9925; 0.7564 0.7593 0.5091", "Gd": "0.2518 0.5175 0.2790; 0.4852 0.7383 0.7289", "O": "0.1327 0.1408 0.1140; 0.1201 0.1481 0.3678; 0.1397 0.1429 0.6227; 0.0869 0.0747 0.8658; 0.0786 0.3990 0.1684; 0.1757 0.4100 0.4579; 0.0621 0.4044 0.6916; 0.1826 0.4132 0.9243; 0.1377 0.6460 0.1341; 0.0884 0.6390 0.3912; 0.1179 0.6362 0.6360; 0.1199 0.6612 0.8842; 0.0832 0.8977 0.1313; 0.1589 0.8999 0.3868; 0.1017 0.8858 0.6508; 0.3903 0.1133 0.1247; 0.3676 0.0947 0.3765; 0.3935 0.1222 0.6327; 0.3376 0.1285 0.8772; 0.3291 0.3363 0.1859; 0.4319 0.3552 0.4243; 0.3170 0.3427 0.6806; 0.4304 0.3482 0.9318; 0.3973 0.6148 0.1198; 0.3468 0.7164 0.3611; 0.3564 0.6099 0.6070; 0.3685 0.6039 0.8762; 0.3435 0.8658 0.1402; 0.3538 0.8873 0.5988; 0.3531 0.8753 0.8765; 0.6352 0.1379 0.1248; 0.6208 0.1283 0.3759; 0.6354 0.1412 0.6244; 0.5895 0.1223 0.8730; 0.5792 0.3959 0.1565; 0.6810 0.3905 0.4200; 0.5669 0.4071 0.6633; 0.6752 0.3903 0.9009; 0.6451 0.6395 0.1211; 0.5676 0.5910 0.3545; 0.6353 0.6217 0.5962; 0.6253 0.6312 0.8675; 0.5840 0.8956 0.1333; 0.6275 0.8655 0.3766; 0.6100 0.8892 0.6224; 0.6493 0.8828 0.8912; 0.8873 0.0962 0.1082; 0.8673 0.1026 0.3633; 0.8909 0.1024 0.6193; 0.8366 0.1280 0.8611; 0.8213 0.3390 0.1732; 0.9312 0.3401 0.4130; 0.8271 0.3436 0.6614; 0.9363 0.3376 0.9326; 0.8910 0.6046 0.1301; 0.8375 0.6215 0.3776; 0.8772 0.6146 0.6274; 0.8702 0.6082 0.8761; 0.8256 0.8421 0.1657; 0.9118 0.8580 0.4169; 0.8362 0.8516 0.6720; 0.9228 0.8622 0.9187"}}, "notes_on_the_results": {"doubts": ["The cell that is listed as the polar phase is strongly distorted, and lies 43% of the way to the tetragonal phase. The other energies count from it.", "In LDA, the polar phase relaxed to a structure nearer to the tetragonal phase. It ended 0.37 Å rms from the pure tetragonal phase, with 6 atoms over 0.7 Å from its sites, and 50% of the way to the polar phase.", "The cell that is listed as tetragonal is so only on average. It has distorted with the cell's own period, and only 33% of the Hf and Zr that could have eight bonds keep them. An undistorted tetragonal phase would lie higher."]}, "run_times": ["one phase's search with PET-MAD, and its r²SCAN+rVV10 relaxations in our DFT code, 20 runs (94 atoms): 674 to 6,808 s each on 8 vCPUs (AMD EPYC 9755, Intel Xeon).", "tighter r²SCAN+rVV10 relaxations of the phases in our DFT code, 13 runs (94 atoms): 60 to 135 s each on 8 vCPUs (AMD EPYC 9755).", "r²SCAN+rVV10 single points in our DFT code, with a search for lower electronic states and Bader charges (94 atoms): 2,304 s on 8 vCPUs (AMD EPYC 9755).", "the phases, bands and saddle relaxed again in r²SCAN, in our DFT code, with steps from PET-MAD (94 atoms): 2,286 s on 8 vCPUs (Intel Xeon 6975P-C).", "tighter r²SCAN relaxations of the phases in our DFT code (94 atoms): 247 s on 8 vCPUs (AMD EPYC 9755).", "r²SCAN single points in our DFT code, with a search for lower electronic states (94 atoms): 677 s on 8 vCPUs (AMD EPYC 9755).", "the phases, bands and saddle relaxed again in PBEsol, in our DFT code, with steps from PET-MAD (94 atoms): 2,930 s on 8 vCPUs (AMD EPYC 9755).", "tighter PBEsol relaxations of the phases in our DFT code (94 atoms): 323 s on 8 vCPUs (AMD EPYC 9755).", "PBEsol single points in our DFT code, with a search for lower electronic states (94 atoms): 457 s on 8 vCPUs (Intel Xeon 6975P-C).", "the phases, bands and saddle relaxed again in LDA, in our DFT code, with steps from PET-MAD (94 atoms): 286 s on 8 vCPUs (AMD EPYC 9755).", "tighter LDA relaxations of the phases in our DFT code (94 atoms): 137 s on 8 vCPUs (AMD EPYC 9755).", "LDA single points in our DFT code, with a search for lower electronic states (94 atoms): 196 s on 8 vCPUs (AMD EPYC 9755).", "HSE06 single points in our DFT code, with a search for lower electronic states, 2 runs (94 atoms): 14 to 72 s each on one H100.", "r²SCAN+rVV10 single points in our DFT code, with a search for lower electronic states, 2 runs (94 atoms): 361 to 368 s each on 8 vCPUs (AMD EPYC 9755)."]}